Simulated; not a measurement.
{"formula": "SrLaSeS", "space_group": "R3m", "property": "relaxed structure and formation energy", "method": {"name": "r²SCAN+rVV10", "program": "dft"}, "notes": ["A learned potential took the relaxation's first steps, and DFT finished it. No distortion of lower symmetry was looked for, except any that an order of spins or orbitals brings, so the crystal may be unstable against one.", "The hull is built from a list of measured and predicted phases of these elements, in the same method. Most of those were relaxed by a learned potential and then loosely by DFT, which in a few left the potential's cell as it was.", "The states at the Fermi level are averaged over about 0.1 eV.", "Our list of phases has no other structure of this formula, so none was compared."], "structure": {"cell": {"a": 4.238, "c": 21.191}, "sites": [["Sr", "3a", 0, 0, 0], ["La", "3a", 0, 0, 0.4929], ["Se", "3a", 0, 0, 0.2454], ["S", "3a", 0, 0, 0.7475]], "relaxed_in": "r²SCAN+rVV10", "before_relaxation": {"source": "a calculated one from the Alexandria database", "space_group": "R3m", "cell": {"a": 4.259, "c": 21.347}, "sites": [["Sr", "3a", 0, 0, 0], ["La", "3a", 0, 0, 0.4924], ["Se", "3a", 0, 0, 0.2445], ["S", "3a", 0, 0, 0.7478]]}}, "values": {"formation_energy_eV_per_atom": -2.35, "energy_above_hull_meV_per_atom": 76, "cohesive_energy_eV_per_atom": 5.34, "band_gap_eV": 0.0, "states_at_fermi_level_per_eV_per_atom": 0.43, "unenhanced_sommerfeld_coefficient_mJ_per_K2_per_mol_of_atoms": 1.0, "density_g_per_cm3": 5.1, "volume_Å3_per_atom": 27.47, "magnetic_order": "none", "dimensions_of_bonding": 3, "is_polar": true, "nearest_neighbours_Å": {"La–S": 2.96, "Sr–S": 2.99, "La–Se": 3.05}, "neighbours": {"Sr": "3 S at 2.99 Å and 3 Se at 3.08 Å [SrS₃Se₃ octahedron]", "La": "3 S at 2.96 Å and 3 Se at 3.05 Å [LaS₃Se₃ octahedron]", "Se": "3 La at 3.05 Å and 3 Sr at 3.08 Å", "S": "3 La at 2.96 Å and 3 Sr at 2.99 Å"}, "lowest_mixture_of_other_formulas": [{"formula": "LaS", "space_group": "Fm-3m", "share_of_atoms": 0.5, "formation_energy_eV_per_atom": -2.466, "structure_is_from": "the Materials Project"}, {"formula": "SrSe", "space_group": "Fm-3m", "share_of_atoms": 0.5, "formation_energy_eV_per_atom": -2.388, "structure_is_from": "the Materials Project"}], "energy_above_that_mixture_meV_per_atom": 76}, "notes_on_the_results": {"notes": ["Through its 3 Se and 3 S, Sr shares edges with 6 Sr and 6 La, and corners with 6 La. Through its 3 Se and 3 S, La shares edges with 6 Sr and 6 La, and corners with 6 Sr.", "The formation energy is relative to fcc Sr (ferromagnetic in r²SCAN+rVV10, unlike the real metal; the moments lower that metal by about 8 meV per Sr atom), double hcp La, trigonal Se and orthorhombic S₈.", "No lower state came from starting with parallel or opposed spins. The first, coarse run had moments, which died in the relaxation."], "on_the_method": {"known_error": "On compounds with a large volume per atom in our tests, it missed measured formation enthalpies by 0.06 eV per atom and volumes by 1.7% on average. Its competing phases and elements may have used any of our builds. Put on one zero, their energies agreed within 0.13 meV per atom in nine of ten, but about one magnetic run in fifty ended in another state."}}, "run_times": {"relaxation_and_ground_state": ["The learned potential PET-MAD, first guess at the structure, which DFT may not use (4 atoms): 14 s on 4 vCPUs (AMD EPYC).", "r²SCAN+rVV10 single point, 7 runs: from 5 s (4 atoms, 338 k-points, light settings) to 13 s (8 atoms, 169 k-points, spin-polarised, light settings) on 4 vCPUs (AMD EPYC), summing to 59 s.", "r²SCAN+rVV10 single point, 2 runs (8 atoms, 196 k-points, spin-polarised, light settings): 11 to 13 s each on 16 vCPUs (AMD EPYC).", "r²SCAN+rVV10 relaxation, 3 runs (4 atoms): from 11 s (392 k-points, spin-polarised, 5 steps) to 17 s (2,048 k-points, 4 steps) on 16 vCPUs (AMD EPYC), summing to 41 s.", "r²SCAN+rVV10 single point with band energies (4 atoms, 500 k-points, bands at 213 k-points): 15 s on 4 vCPUs (AMD EPYC).", "Together these used 23 vCPU-minutes."]}}